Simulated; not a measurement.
{"material": "amorphous Zr₀.₉Ga₀.₁O₁.₉₅ on GaP", "family": "amorphous insulators on silicon, germanium and other cubic channels", "design": {"channel": "GaP", "host": "Zr", "guest": "Ga", "share": 0.1, "nitrogen": 0}, "what": "one periodic stack of amorphous Zr₀.₉Ga₀.₁O₁.₉₅ and GaP(001), with two interfaces", "formula": "Ga52Zr36O90P40", "method": "A stack is periodic, with two abrupt interfaces on GaP(001), and has no native oxide, interlayer, hydrogen or fixed charge. Both of the channel's faces end in Ga. The insulator has just enough extra anions to take the electrons of the faces' cut bonds. The insulator was melted and quenched between the faces by the learned potential PET-MAD, with every mass set to 25 u, under restraints that keep the channel whole, its back bonds free of anions, the anions apart and the film unpolarised. Then r²SCAN relaxed it for up to about eight steps at one k-point, with the channel's inner planes held, and lined up the two sides by the potentials at their atoms. The insulator's edges are medians over 6 cells of the glass alone, which PET-MAD quenched and r²SCAN relaxed. They are from PBE0 with 1/ε∞ of exact exchange, in one snapshot of PET-MAD's zero-point and 300 K vibrations. The channel's edges are HSE06's at r²SCAN's lattice, with the valence edge raised as spin–orbit coupling raises r²SCAN's. The code is our DFT code, but for the channel's lattice and spin–orbit shift and the glass's ε∞, which are VASP's.", "check_against_measurements": {"summary": "This method failed its check, against internal photoemission from one group on 12 channels and photoemission from seven groups on silicon. Between channels, a change in the insulator's conduction edge over the channel's valence edge was 0.68 eV off (root mean square), where 0.5 was allowed and predicting no change gives 0.70. A change of insulator was 0.69 eV off for electrons, against 0.64, and 0.87 for holes, against 0.92. Without silica, both were about twice as far off as predicting no change. Against internal photoemission, the conduction edges of insulators other than silica lay 0.5 eV too low on silicon, on average, and 0.5 eV too high on germanium. Barriers for holes were 0.7 eV too high on average, and Al₂O₃'s and HfO₂'s on silicon 0.9 to 2.3 eV too high. Nine of the alloy channels weren't compared, SiGe among them. The channel's gap, which the barrier for electrons subtracts, is unchecked, as are the density, the permittivity and the bonds.", "properties": {}}, "caveats": ["The potential feels no long-range field, and it sets where the ions near the interface end up, and so the interface's dipole. Melting eight pairs again in r²SCAN moved their mean barriers by up to 0.7 eV, and the standard errors leave that out.", "A stack has a gap if r²SCAN gives it over 0.3 eV at its one k-point. The others are averaged in, and the mean is unsound if they are the majority.", "By our own rule, a cell is partly crystallised if its cations' strongest Bragg peak is over half a perfect crystal's. Glassy ones have 0.15 to 0.4 of it, and some lie between.", "The hybrid's gaps of these glasses can miss those of real films by about 2 eV either way. Silica's is 9.9 eV against a measured 8.9 (Afanas'ev and Stesmans, 2000)."], "this_stack": {"electron_barrier_ev": 1.164, "hole_barrier_ev": 2.245, "r2scan_gap_at_one_k_point_ev": 2.051}, "mean_of_all_stacks": {"electron_barrier_ev": 0.969, "hole_barrier_ev": 2.44, "percent_with_a_gap": 100.0}, "partly_crystallised": false, "strongest_bragg_peak_of_the_cations": 0.374, "mean_atom_of_the_channel_faces": {"bonds_to_insulator_anions": 2.062, "bonds_to_insulator_cations": 0.0, "bonds_along_the_face": 0.0, "share_with_under_four_bonds": 0.062}, "largest_force_left_ev_angstrom": 0.033, "quench_ps": 13.8, "structure_from_learned_potential": {"lattice_angstrom": [[10.9, 0.0, 0.0], [0.0, 10.9, 0.0], [0.0, 0.0, 31.043]], "sites_fractional": [["Ga", 0.9859, 0.9989, 0.4334], ["Ga", 0.2543, 0.2271, 0.4499], ["Ga", 0.0138, 0.5013, 0.4335], ["Ga", 0.249, 0.7396, 0.4317], ["Ga", 0.4895, 0.9594, 0.4394], ["Ga", 0.7688, 0.2639, 0.4459], ["Ga", 0.4442, 0.4998, 0.4461], ["Ga", 0.789, 0.7666, 0.447], ["P", 0.1373, 0.3602, 0.3981], ["P", 0.381, 0.1153, 0.4008], ["P", 0.1205, 0.8739, 0.394], ["P", 0.3716, 0.6191, 0.389], ["P", 0.625, 0.39, 0.404], ["P", 0.8635, 0.1304, 0.3939], ["P", 0.6353, 0.8592, 0.3971], ["P", 0.8805, 0.6298, 0.3964], ["Ga", 0.0007, 0.2488, 0.3525], ["Ga", 0.2514, 0.0016, 0.353], ["Ga", 0.0001, 0.7503, 0.3502], ["Ga", 0.2442, 0.4903, 0.3499], ["Ga", 0.5065, 0.2545, 0.3571], ["Ga", 0.7451, 0.9983, 0.3514], ["Ga", 0.5044, 0.7481, 0.3503], ["Ga", 0.7463, 0.5019, 0.3545], ["P", 0.125, 0.125, 0.3072], ["P", 0.375, 0.375, 0.3072], ["P", 0.125, 0.625, 0.3072], ["P", 0.375, 0.875, 0.3072], ["P", 0.625, 0.125, 0.3072], ["P", 0.875, 0.375, 0.3072], ["P", 0.625, 0.625, 0.3072], ["P", 0.875, 0.875, 0.3072], ["Ga", 0.0, 0.0, 0.2633], ["Ga", 0.25, 0.25, 0.2633], ["Ga", 0.0, 0.5, 0.2633], ["Ga", 0.25, 0.75, 0.2633], ["Ga", 0.5, 0.0, 0.2633], ["Ga", 0.75, 0.25, 0.2633], ["Ga", 0.5, 0.5, 0.2633], ["Ga", 0.75, 0.75, 0.2633], ["P", 0.125, 0.375, 0.2195], ["P", 0.375, 0.125, 0.2195], ["P", 0.125, 0.875, 0.2195], ["P", 0.375, 0.625, 0.2195], ["P", 0.625, 0.375, 0.2195], ["P", 0.875, 0.125, 0.2195], ["P", 0.625, 0.875, 0.2195], ["P", 0.875, 0.625, 0.2195], ["Ga", 0.0, 0.25, 0.1756], ["Ga", 0.25, 0.0, 0.1756], ["Ga", 0.0, 0.75, 0.1756], ["Ga", 0.25, 0.5, 0.1756], ["Ga", 0.5, 0.25, 0.1756], ["Ga", 0.75, 0.0, 0.1756], ["Ga", 0.5, 0.75, 0.1756], ["Ga", 0.75, 0.5, 0.1756], ["P", 0.125, 0.125, 0.1317], ["P", 0.375, 0.375, 0.1317], ["P", 0.125, 0.625, 0.1317], ["P", 0.375, 0.875, 0.1317], ["P", 0.625, 0.125, 0.1317], ["P", 0.875, 0.375, 0.1317], ["P", 0.625, 0.625, 0.1317], ["P", 0.875, 0.875, 0.1317], ["Ga", 0.0034, 0.0034, 0.0882], ["Ga", 0.2531, 0.2527, 0.0852], ["Ga", 0.0013, 0.4989, 0.0898], ["Ga", 0.2483, 0.7525, 0.0888], ["Ga", 0.5067, 0.9941, 0.0866], ["Ga", 0.7532, 0.2465, 0.089], ["Ga", 0.4914, 0.5052, 0.0865], ["Ga", 0.7444, 0.7518, 0.0874], ["P", 0.1179, 0.3801, 0.0428], ["P", 0.3963, 0.1289, 0.0413], ["P", 0.1379, 0.8888, 0.045], ["P", 0.3575, 0.6278, 0.0427], ["P", 0.6258, 0.3748, 0.0455], ["P", 0.8764, 0.1208, 0.0443], ["P", 0.6212, 0.8643, 0.0388], ["P", 0.8807, 0.6325, 0.0465], ["Ga", 0.9766, 0.2662, 0.0019], ["Ga", 0.2859, 0.9884, 0.0004], ["Ga", 0.0002, 0.7721, 0.0062], ["Ga", 0.206, 0.5325, 0.9965], ["Ga", 0.5597, 0.2166, 0.9989], ["Ga", 0.7718, 0.9778, 0.0002], ["Ga", 0.4728, 0.7497, 0.9948], ["Ga", 0.7816, 0.4773, 0.0121], ["O", 0.02, 0.7985, 0.612], ["O", 0.8896, 0.8726, 0.9785], ["O", 0.265, 0.1732, 0.5085], ["Zr", 0.4928, 0.8561, 0.6698], ["O", 0.2625, 0.1149, 0.8724], ["O", 0.168, 0.5988, 0.6327], ["O", 0.8253, 0.6921, 0.5887], ["O", 0.3946, 0.8482, 0.8476], ["Zr", 0.0305, 0.6903, 0.9072], ["O", 0.6776, 0.7739, 0.6828], ["O", 0.7606, 0.2876, 0.7922], ["O", 0.6226, 0.1763, 0.4716], ["Zr", 0.9719, 0.5546, 0.7916], ["O", 0.8572, 0.37, 0.9781], ["Zr", 0.6918, 0.1285, 0.6723], ["O", 0.7891, 0.6942, 0.5022], ["O", 0.6531, 0.0731, 0.7313], ["O", 0.1089, 0.6685, 0.9733], ["O", 0.0539, 0.3756, 0.695], ["O", 0.8655, 0.5033, 0.8389], ["O", 0.2271, 0.7897, 0.6878], ["O", 0.6024, 0.5111, 0.6044], ["O", 0.8683, 0.4575, 0.5603], ["O", 0.844, 0.0077, 0.6583], ["O", 0.1923, 0.8321, 0.8948], ["Zr", 0.4361, 0.8079, 0.5207], ["O", 0.6737, 0.1045, 0.9702], ["Zr", 0.7209, 0.0407, 0.5155], ["O", 0.2679, 0.5019, 0.717], ["O", 0.5979, 0.9859, 0.6371], ["O", 0.9213, 0.0088, 0.7542], ["Zr", 0.8416, 0.8183, 0.6474], ["O", 0.0843, 0.9178, 0.5299], ["O", 0.2784, 0.4227, 0.9577], ["O", 0.3579, 0.8537, 0.4615], ["O", 0.3474, 0.9757, 0.6353], ["O", 0.3153, 0.4682, 0.5578], ["Zr", 0.9917, 0.5643, 0.6027], ["Zr", 0.5661, 0.4004, 0.655], ["O", 0.2514, 0.225, 0.6288], ["Zr", 0.7136, 0.5793, 0.5493], ["O", 0.297, 0.7162, 0.56], ["O", 0.1231, 0.4048, 0.5142], ["Ga", 0.957, 0.0706, 0.6986], ["O", 0.3564, 0.5835, 0.8821], ["O", 0.7933, 0.3028, 0.8912], ["O", 0.4169, 0.2474, 0.5666], ["Zr", 0.2271, 0.2953, 0.5631], ["O", 0.5061, 0.6141, 0.9616], ["Zr", 0.2364, 0.4642, 0.8464], ["O", 0.0341, 0.2488, 0.9461], ["O", 0.4097, 0.7268, 0.6339], ["Zr", 0.4511, 0.4764, 0.9257], ["O", 0.8382, 0.1883, 0.5012], ["Zr", 0.8752, 0.4001, 0.6956], ["O", 0.7343, 0.3123, 0.6578], ["O", 0.5208, 0.2085, 0.6538], ["Zr", 0.2104, 0.2488, 0.9201], ["Zr", 0.5262, 0.2813, 0.5132], ["O", 0.1052, 0.6797, 0.7646], ["O", 0.5802, 0.2671, 0.8527], ["Zr", 0.7081, 0.4133, 0.8356], ["O", 0.6066, 0.5042, 0.7057], ["Zr", 0.4104, 0.1979, 0.8407], ["O", 0.3914, 0.3506, 0.47], ["Zr", 0.3342, 0.9554, 0.9031], ["O", 0.107, 0.3602, 0.8802], ["Ga", 0.2378, 0.3728, 0.7548], ["O", 0.4201, 0.9792, 0.7135], ["O", 0.1354, 0.62, 0.4578], ["Zr", 0.509, 0.6533, 0.8424], ["Zr", 0.2839, 0.6774, 0.7354], ["O", 0.6232, 0.4301, 0.5192], ["Zr", 0.2053, 0.7757, 0.6258], ["O", 0.9375, 0.7933, 0.6972], ["O", 0.1092, 0.6201, 0.8516], ["O", 0.7505, 0.0094, 0.8297], ["O", 0.4943, 0.0748, 0.8936], ["O", 0.1175, 0.0447, 0.691], ["Zr", 0.4272, 0.5843, 0.5923], ["O", 0.2883, 0.8449, 0.7719], ["O", 0.0898, 0.1116, 0.459], ["Zr", 0.9507, 0.3285, 0.5237], ["O", 0.3849, 0.8783, 0.9664], ["O", 0.6185, 0.5555, 0.7976], ["Zr", 0.7754, 0.1152, 0.7761], ["O", 0.0983, 0.3994, 0.6024], ["O", 0.2744, 0.2623, 0.7124], ["O", 0.6175, 0.1341, 0.5566], ["O", 0.5805, 0.9259, 0.4913], ["O", 0.8968, 0.7858, 0.8825], ["Zr", 0.9957, 0.836, 0.7598], ["Ga", 0.1223, 0.0725, 0.5152], ["Zr", 0.2844, 0.0984, 0.682], ["O", 0.3902, 0.455, 0.6412], ["O", 0.3298, 0.341, 0.804], ["O", 0.6296, 0.7556, 0.8733], ["O", 0.8864, 0.5358, 0.6532], ["Zr", 0.2079, 0.398, 0.6593], ["O", 0.0787, 0.8827, 0.8138], ["Zr", 0.937, 0.812, 0.5397], ["O", 0.3471, 0.3408, 0.8858], ["Zr", 0.4561, 0.9103, 0.7756], ["O", 0.3792, 0.617, 0.4868], ["O", 0.8789, 0.9035, 0.4706], ["Zr", 0.6412, 0.1861, 0.907], ["Zr", 0.7647, 0.8267, 0.8404], ["O", 0.1129, 0.4315, 0.7908], ["O", 0.4497, 0.0783, 0.7966], ["O", 0.0597, 0.1938, 0.5521], ["O", 0.416, 0.9549, 0.5556], ["Zr", 0.2176, 0.7754, 0.8302], ["O", 0.5431, 0.3007, 0.9458], ["O", 0.3311, 0.6218, 0.8025], ["Zr", 0.6493, 0.6535, 0.7393], ["O", 0.0495, 0.6481, 0.5441], ["O", 0.859, 0.203, 0.7127], ["Ga", 0.9396, 0.3718, 0.9132], ["O", 0.6043, 0.7945, 0.7898], ["O", 0.9026, 0.394, 0.4639], ["Zr", 0.4684, 0.0857, 0.5968], ["O", 0.8604, 0.7391, 0.7887], ["O", 0.58, 0.5031, 0.878], ["O", 0.4721, 0.7313, 0.7253], ["O", 0.2488, 0.0781, 0.9518], ["O", 0.9578, 0.5355, 0.9212], ["O", 0.5516, 0.6857, 0.5509], ["O", 0.8489, 0.519, 0.7448], ["Zr", 0.208, 0.5779, 0.5179], ["O", 0.813, 0.9371, 0.5579]]}, "structure_after_r2scan": {"lattice_angstrom": [[10.9, 0.0, 0.0], [0.0, 10.9, 0.0], [0.0, 0.0, 31.043]], "sites_fractional": [["Ga", 0.9837, 0.0004, 0.4331], ["Ga", 0.2514, 0.2265, 0.4491], ["Ga", 0.0122, 0.5003, 0.4331], ["Ga", 0.2488, 0.7392, 0.4304], ["Ga", 0.49, 0.9609, 0.4384], ["Ga", 0.768, 0.2649, 0.4454], ["Ga", 0.4455, 0.4981, 0.4452], ["Ga", 0.7852, 0.7679, 0.446], ["P", 0.1367, 0.3603, 0.3974], ["P", 0.38, 0.1157, 0.4002], ["P", 0.1191, 0.875, 0.3939], ["P", 0.3722, 0.6182, 0.3882], ["P", 0.6247, 0.3914, 0.4035], ["P", 0.8623, 0.1316, 0.3932], ["P", 0.6344, 0.8598, 0.3961], ["P", 0.8794, 0.6302, 0.396], ["Ga", 0.0006, 0.2488, 0.3521], ["Ga", 0.251, 0.0017, 0.3527], ["Ga", 1.0, 0.75, 0.3501], ["Ga", 0.2438, 0.4904, 0.3496], ["Ga", 0.5058, 0.2544, 0.3569], ["Ga", 0.7455, 0.998, 0.351], ["Ga", 0.5038, 0.7476, 0.35], ["Ga", 0.7465, 0.502, 0.354], ["P", 0.125, 0.125, 0.3072], ["P", 0.375, 0.375, 0.3072], ["P", 0.125, 0.625, 0.3072], ["P", 0.375, 0.875, 0.3072], ["P", 0.625, 0.125, 0.3072], ["P", 0.875, 0.375, 0.3072], ["P", 0.625, 0.625, 0.3072], ["P", 0.875, 0.875, 0.3072], ["Ga", 0.0, 0.0, 0.2633], ["Ga", 0.25, 0.25, 0.2633], ["Ga", 0.0, 0.5, 0.2633], ["Ga", 0.25, 0.75, 0.2633], ["Ga", 0.5, 0.0, 0.2633], ["Ga", 0.75, 0.25, 0.2633], ["Ga", 0.5, 0.5, 0.2633], ["Ga", 0.75, 0.75, 0.2633], ["P", 0.125, 0.375, 0.2195], ["P", 0.375, 0.125, 0.2195], ["P", 0.125, 0.875, 0.2195], ["P", 0.375, 0.625, 0.2195], ["P", 0.625, 0.375, 0.2195], ["P", 0.875, 0.125, 0.2195], ["P", 0.625, 0.875, 0.2195], ["P", 0.875, 0.625, 0.2195], ["Ga", 0.0, 0.25, 0.1756], ["Ga", 0.25, 0.0, 0.1756], ["Ga", 0.0, 0.75, 0.1756], ["Ga", 0.25, 0.5, 0.1756], ["Ga", 0.5, 0.25, 0.1756], ["Ga", 0.75, 0.0, 0.1756], ["Ga", 0.5, 0.75, 0.1756], ["Ga", 0.75, 0.5, 0.1756], ["P", 0.125, 0.125, 0.1317], ["P", 0.375, 0.375, 0.1317], ["P", 0.125, 0.625, 0.1317], ["P", 0.375, 0.875, 0.1317], ["P", 0.625, 0.125, 0.1317], ["P", 0.875, 0.375, 0.1317], ["P", 0.625, 0.625, 0.1317], ["P", 0.875, 0.875, 0.1317], ["Ga", 0.0013, 0.0043, 0.0881], ["Ga", 0.2512, 0.2539, 0.0852], ["Ga", 0.9991, 0.5008, 0.0892], ["Ga", 0.2462, 0.7542, 0.0883], ["Ga", 0.5042, 0.9961, 0.0863], ["Ga", 0.7513, 0.2486, 0.0888], ["Ga", 0.4888, 0.507, 0.0863], ["Ga", 0.7419, 0.7535, 0.0871], ["P", 0.1157, 0.3818, 0.0418], ["P", 0.3927, 0.1311, 0.0409], ["P", 0.1347, 0.8903, 0.0439], ["P", 0.3539, 0.6289, 0.0413], ["P", 0.623, 0.3764, 0.0451], ["P", 0.8731, 0.1224, 0.0436], ["P", 0.6164, 0.8654, 0.0379], ["P", 0.8784, 0.6346, 0.0458], ["Ga", 0.9725, 0.2684, 0.0012], ["Ga", 0.281, 0.9929, 0.9991], ["Ga", 0.9954, 0.775, 0.0046], ["Ga", 0.2, 0.5357, 0.9948], ["Ga", 0.5548, 0.2201, 0.9983], ["Ga", 0.7663, 0.9807, 0.9995], ["Ga", 0.466, 0.7533, 0.9927], ["Ga", 0.777, 0.4809, 0.011], ["O", 0.0146, 0.7965, 0.6092], ["O", 0.8834, 0.875, 0.9773], ["O", 0.2646, 0.1718, 0.5073], ["Zr", 0.4826, 0.8594, 0.6677], ["O", 0.2552, 0.1184, 0.8708], ["O", 0.1645, 0.6008, 0.6297], ["O", 0.8209, 0.6913, 0.5868], ["O", 0.3827, 0.8592, 0.8442], ["Zr", 0.023, 0.6912, 0.9053], ["O", 0.6715, 0.7747, 0.6813], ["O", 0.7528, 0.2861, 0.7901], ["O", 0.6234, 0.1724, 0.4693], ["Zr", 0.9662, 0.5548, 0.7906], ["O", 0.8516, 0.3714, 0.9771], ["Zr", 0.6885, 0.1273, 0.6699], ["O", 0.789, 0.6932, 0.5006], ["O", 0.6508, 0.0709, 0.7288], ["O", 0.1014, 0.6699, 0.971], ["O", 0.0472, 0.369, 0.6898], ["O", 0.8552, 0.5047, 0.8367], ["O", 0.2297, 0.7924, 0.683], ["O", 0.5978, 0.5058, 0.6012], ["O", 0.8665, 0.4581, 0.5585], ["O", 0.8411, 0.0089, 0.6554], ["O", 0.1844, 0.8333, 0.893], ["Zr", 0.4345, 0.8062, 0.5185], ["O", 0.667, 0.1076, 0.9693], ["Zr", 0.7233, 0.0374, 0.5132], ["O", 0.2554, 0.5064, 0.7145], ["O", 0.5954, 0.9834, 0.635], ["O", 0.9238, 0.0136, 0.7509], ["Zr", 0.8347, 0.8198, 0.6451], ["O", 0.0818, 0.9159, 0.5278], ["O", 0.2718, 0.427, 0.9553], ["O", 0.3593, 0.8527, 0.4592], ["O", 0.3462, 0.9803, 0.6325], ["O", 0.3145, 0.4674, 0.5554], ["Zr", 0.9864, 0.5664, 0.6007], ["Zr", 0.5605, 0.3979, 0.6527], ["O", 0.2478, 0.2315, 0.6262], ["Zr", 0.7111, 0.5768, 0.5473], ["O", 0.293, 0.716, 0.5573], ["O", 0.1226, 0.4028, 0.5103], ["Ga", 0.9557, 0.0731, 0.6951], ["O", 0.3489, 0.5857, 0.8796], ["O", 0.7846, 0.3042, 0.8902], ["O", 0.4178, 0.2462, 0.5644], ["Zr", 0.2281, 0.2952, 0.5611], ["O", 0.4999, 0.6196, 0.9587], ["Zr", 0.2299, 0.4654, 0.8446], ["O", 0.0285, 0.2528, 0.9449], ["O", 0.4088, 0.7311, 0.6293], ["Zr", 0.4448, 0.4802, 0.924], ["O", 0.8383, 0.1881, 0.5001], ["Zr", 0.87, 0.3991, 0.6925], ["O", 0.7289, 0.3116, 0.6542], ["O", 0.5154, 0.2061, 0.6518], ["Zr", 0.2047, 0.2549, 0.9191], ["Zr", 0.5275, 0.2788, 0.5111], ["O", 0.0952, 0.683, 0.7613], ["O", 0.5741, 0.2675, 0.8512], ["Zr", 0.6994, 0.4135, 0.833], ["O", 0.6047, 0.5046, 0.7025], ["Zr", 0.4039, 0.2002, 0.8394], ["O", 0.3931, 0.348, 0.4684], ["Zr", 0.3244, 0.9602, 0.9014], ["O", 0.1036, 0.3636, 0.8785], ["Ga", 0.2337, 0.3756, 0.7525], ["O", 0.4127, 0.9821, 0.7118], ["O", 0.1349, 0.6191, 0.4556], ["Zr", 0.4999, 0.6518, 0.8391], ["Zr", 0.2722, 0.6822, 0.7329], ["O", 0.6249, 0.4278, 0.5156], ["Zr", 0.2016, 0.7768, 0.6213], ["O", 0.9334, 0.8005, 0.6946], ["O", 0.102, 0.6214, 0.8493], ["O", 0.7469, 0.0029, 0.8243], ["O", 0.486, 0.0786, 0.8923], ["O", 0.1157, 0.0516, 0.6861], ["Zr", 0.4245, 0.5838, 0.5902], ["O", 0.2764, 0.8493, 0.769], ["O", 0.0887, 0.1127, 0.4582], ["Zr", 0.9511, 0.3275, 0.523], ["O", 0.3772, 0.8822, 0.9647], ["O", 0.61, 0.5545, 0.7945], ["Zr", 0.7733, 0.1155, 0.7731], ["O", 0.0953, 0.4031, 0.5984], ["O", 0.2725, 0.2678, 0.7098], ["O", 0.6185, 0.1315, 0.5542], ["O", 0.582, 0.923, 0.4898], ["O", 0.8874, 0.7842, 0.8801], ["Zr", 0.9827, 0.8368, 0.7583], ["Ga", 0.122, 0.0712, 0.5144], ["Zr", 0.2832, 0.1044, 0.679], ["O", 0.3866, 0.4586, 0.6395], ["O", 0.3239, 0.343, 0.802], ["O", 0.6168, 0.7567, 0.8706], ["O", 0.8826, 0.5386, 0.6515], ["Zr", 0.2014, 0.4024, 0.6565], ["O", 0.0662, 0.881, 0.8126], ["Zr", 0.934, 0.811, 0.5381], ["O", 0.342, 0.3437, 0.8837], ["Zr", 0.4449, 0.915, 0.7749], ["O", 0.3757, 0.615, 0.4849], ["O", 0.8732, 0.9063, 0.4698], ["Zr", 0.6327, 0.1901, 0.9068], ["Zr", 0.7552, 0.8232, 0.8381], ["O", 0.1086, 0.4338, 0.7885], ["O", 0.4425, 0.0846, 0.7939], ["O", 0.0602, 0.1929, 0.551], ["O", 0.4144, 0.9549, 0.5524], ["Zr", 0.2085, 0.7797, 0.8281], ["O", 0.5349, 0.3059, 0.9451], ["O", 0.324, 0.6273, 0.7996], ["Zr", 0.6335, 0.6576, 0.736], ["O", 0.0452, 0.6471, 0.5415], ["O", 0.8522, 0.2026, 0.7096], ["Ga", 0.9268, 0.3728, 0.9144], ["O", 0.5903, 0.794, 0.7877], ["O", 0.9021, 0.3922, 0.4629], ["Zr", 0.4707, 0.0833, 0.5937], ["O", 0.8477, 0.7378, 0.7855], ["O", 0.5708, 0.5034, 0.875], ["O", 0.4618, 0.7319, 0.722], ["O", 0.2431, 0.0838, 0.9506], ["O", 0.9489, 0.5367, 0.919], ["O", 0.5491, 0.682, 0.5478], ["O", 0.8539, 0.5097, 0.7433], ["Zr", 0.2046, 0.5763, 0.5158], ["O", 0.8111, 0.9355, 0.5572]]}, "definitions": "The barrier for holes is the channel's valence edge less the insulator's, and that for electrons is the insulator's conduction edge less the channel's. By our own rule, the glass's valence edge passes over one filled level for every 20 anions, which in oxides usually puts it 0.2 to 0.7 eV under the highest, and with nitrogen can put it further. Its conduction edge passes over up to as many empty levels that are spread over fewer than ten atoms.", "run_times": ["r²SCAN and HSE06 on the channel's crystal in our DFT code (8 atoms): 15 s on 16 vCPUs (AMD EPYC).", "melt, quench and vibrations of the glass with PET-MAD, 6 runs (103 atoms): 2,707 to 3,228 s each on 4 vCPUs (AMD EPYC).", "r²SCAN relaxation of the glass in our DFT code, 6 runs (103 atoms): 132 to 308 s each on 16 vCPUs (AMD EPYC).", "levels of the glass in our DFT code, once with HSE06 and twice with dielectric-dependent PBE0, 6 runs (103 atoms): 269 to 403 s each on 16 vCPUs (AMD EPYC, Intel Xeon).", "melt and quench of the insulator on the channel with PET-MAD, 10 runs (218 atoms): 753 to 1,411 s each on 16 vCPUs (AMD EPYC, Intel Xeon).", "r²SCAN relaxation of the stack in our DFT code, 10 runs (218 atoms): 116 to 218 s each on 16 vCPUs (AMD EPYC)."]}